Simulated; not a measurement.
{"material": "amorphous SiO₂/largely crystalline HfO₂ with an oxide layer of 75% Ca and 25% Zr", "family": "dipole layers between amorphous silica and largely crystalline hafnia", "design": {"dopant": "Ca", "codopant": "Zr", "share": 25}, "added_cations_1e14_per_cm2": {"Ca": 5.44, "Zr": 1.81}, "method": "Learned potentials made this structure. NEP89 quenched the two films, and PET-MAD relaxed them, and then, with every mass set to 25 u, melted the middle of the stack at 5000 K, held it at 3200 K for 4.5 ps, cooled it to 1400 K in 9 ps and then to 100 K, and relaxed it. r²SCAN at 500 eV (PAW, Γ point, dipole correction) then relaxed it for up to 12 steps, towards 0.12 eV/Å. Atoms tagged 0 stayed where the potentials put them, and those tagged 2 moved as one body. The undoped stacks' and crystalline oxides' values were calculated beforehand in the DFT code, with the same PAW files. A threshold shift is the vacuum step of a blank, which is the same stack with a layer of HfO₂, less this stack's.", "check_against_measurements": "This method missed its check: for six elements, differences between mean shifts were 0.32 V off, where 0.25 was allowed and predicting no change gives 0.44. That supports a large change's direction, and not its size. The other quantities are unchecked. No measured shift was compared for Ca. No measured shift was compared for Zr.", "limits": "There is no silicon channel, gate metal or fixed charge, and the layer was put at the interface by hand. The potentials have no explicit long-range electrostatics. PET-MAD's energies favour large dipoles more than r²SCAN's do, so it probably exaggerates differences between layers. The slab's free faces can set its gap. The melt's height is fixed by an assumed volume for each oxide, which the added thickness mostly repeats.", "note": "This is one small glass. Its step scatters from glass to glass by 0.6 to 1.2 V, depending on the layer, so only the mean of many is a prediction. A state's shares are as the DFT code divides it among the atoms, and another division would give other shares.", "zero_of_the_shifts": "The blank only adds HfO₂ to HfO₂, which should shift nothing, yet its vacuum step lies 0.26 ± 0.05 V from that of the stack with no layer, for an unknown cause. So the zero of these shifts is unsure by about that much, and those from the blank were mostly more negative than the measured ones.", "threshold_shift_of_all_cells_V": {"mean": -0.646, "standard_error": 0.07, "cells": 127, "mean_from_the_stack_with_no_layer": -0.382}, "r2SCAN": {"vacuum_step_hafnia_less_silica_eV": -0.782, "slab_gap_eV": 4.107, "highest_filled_state_shares": {"O": 0.94, "Si": 0.05, "Hf": 0.0, "Zr": 0.0, "Ca": 0.01}, "lowest_empty_state_shares": {"O": 0.57, "Si": 0.08, "Hf": 0.02, "Zr": 0.07, "Ca": 0.26}, "threshold_shift_V": -0.835, "largest_force_left_eV_per_angstrom": 0.083, "dopants": {"Ca": {"effective_coordination_number": 4.36, "oxygen_bond_angstrom": 2.323, "share_of_its_oxygens_on_Si": 0.52, "share_of_its_oxygens_on_Hf": 0.57}, "Zr": {"effective_coordination_number": 5.22, "oxygen_bond_angstrom": 2.074, "share_of_its_oxygens_on_Si": 0.18, "share_of_its_oxygens_on_Hf": 0.82}}, "Si_O_Si_bridges": 43, "oxygens_on_one_Si": 10, "O_O_bonds": 0}, "structure_from_the_learned_potentials": {"cell_angstrom": [10.5, 10.5, 29.0], "elements": "O O O O Si O Si O O O O O Si O O Si Si Si O Si Si O O O Si O Si O O Si O O O Si O O O O O Si Si O O Si O O O O O Si Si O O O O O O Si Si O Si O O O Si Si O O Si O O Si O O Hf Hf O O O O O O O O O Hf Hf O Hf O Hf Hf Hf Hf O O Hf O Hf O O O O O O O O Hf Hf O Hf Hf Hf O O O Hf O O O O O O Hf O Hf O O O O O O Hf Hf O O O Hf O O O O Hf Hf O Zr O Ca O Zr Ca Ca O O Ca O Ca O Ca O O O", "tags": "101100001101111010111001000011101101111100010001011101000000111001010010112112121122211212111222212212111212222211222221211211111212212111122212111111111111111111", "positions_angstrom": [[4.968, 5.336, 10.103], [8.443, 6.073, 7.993], [3.761, 8.462, 16.039], [5.156, 8.916, 12.438], [9.724, 2.888, 8.474], [2.887, 0.908, 8.179], [4.263, 3.494, 7.146], [10.034, 6.24, 5.983], [1.096, 9.25, 10.062], [0.453, 0.551, 11.842], [4.219, 4.968, 6.48], [9.533, 6.451, 10.591], [3.27, 1.912, 9.444], [6.486, 6.215, 12.087], [0.976, 5.743, 12.389], [7.697, 0.242, 6.004], [0.426, 1.914, 10.907], [8.454, 5.959, 6.36], [4.557, 1.77, 13.292], [1.697, 4.488, 11.61], [2.818, 7.316, 15.248], [3.634, 6.554, 8.341], [2.22, 6.694, 6.177], [5.67, 0.087, 15.127], [1.938, 1.7, 7.092], [7.77, 4.581, 5.769], [6.352, 8.117, 6.263], [4.83, 7.526, 6.119], [7.544, 4.744, 10.121], [4.345, 2.828, 12.056], [5.747, 3.614, 11.84], [3.028, 2.708, 6.39], [8.944, 8.792, 9.195], [8.855, 5.459, 9.462], [8.655, 2.882, 7.287], [9.662, 1.931, 9.855], [3.474, 7.34, 10.995], [1.377, 8.059, 15.168], [1.87, 2.002, 10.202], [5.02, 1.564, 14.898], [7.491, 9.409, 8.647], [9.236, 10.458, 5.56], [0.541, 7.594, 8.078], [1.058, 9.517, 11.653], [6.641, 9.567, 5.531], [3.904, 3.24, 8.739], [10.012, 4.357, 9.109], [6.813, 9.752, 10.062], [6.643, 8.289, 7.846], [3.584, 6.128, 9.91], [6.222, 5.046, 11.09], [2.514, 9.385, 12.371], [7.672, 0.173, 7.638], [0.096, 8.328, 12.181], [0.144, 10.117, 7.845], [0.609, 8.67, 5.676], [5.844, 3.1, 6.975], [0.024, 8.908, 8.926], [0.727, 7.261, 6.477], [7.322, 1.73, 5.452], [10.173, 6.724, 12.104], [0.504, 3.343, 11.724], [2.295, 5.13, 10.236], [1.306, 0.767, 5.92], [0.179, 10.134, 6.215], [3.738, 8.192, 12.378], [0.671, 2.4, 7.893], [9.069, 6.674, 13.235], [3.73, 6.478, 6.744], [7.495, 7.1, 5.718], [4.268, 1.735, 10.767], [7.357, 3.101, 6.358], [7.477, 5.371, 19.622], [10.151, 0.132, 17.88], [7.34, 7.142, 23.12], [1.103, 3.588, 19.432], [2.485, 7.19, 18.037], [8.488, 1.893, 23.548], [2.837, 5.811, 15.92], [8.814, 3.644, 21.735], [7.617, 0.206, 17.725], [10.16, 8.891, 19.831], [3.238, 5.389, 23.546], [0.84, 3.64, 21.542], [0.801, 8.892, 23.501], [1.039, 0.125, 19.381], [8.946, 1.864, 18.041], [8.489, 8.891, 23.548], [6.279, 3.678, 19.387], [6.089, 3.645, 21.536], [3.652, 8.87, 18.241], [7.699, 0.288, 15.239], [1.049, 7.187, 19.436], [7.34, 3.643, 23.122], [3.244, 8.896, 23.544], [6.048, 8.894, 23.489], [4.68, 8.895, 22.015], [10.245, 3.623, 17.934], [9.932, 8.893, 22.026], [3.243, 1.893, 23.544], [5.008, 7.109, 17.895], [3.559, 3.643, 21.727], [7.656, 3.772, 17.669], [7.69, 7.13, 17.803], [4.894, 0.127, 17.978], [3.564, 7.143, 21.735], [6.52, 5.556, 15.489], [4.679, 1.895, 22.015], [7.343, 0.141, 23.121], [0.799, 1.894, 23.503], [9.931, 1.894, 22.027], [2.093, 3.641, 23.125], [6.317, 0.201, 19.392], [2.242, 1.854, 19.509], [8.812, 7.146, 21.73], [6.043, 5.394, 23.492], [2.093, 7.143, 23.126], [6.09, 7.141, 21.534], [0.842, 7.146, 21.541], [4.915, 5.402, 19.836], [3.563, 0.145, 21.728], [2.202, 8.958, 19.719], [7.795, 10.388, 13.354], [2.098, 0.142, 23.127], [9.364, 5.156, 16.026], [6.335, 7.114, 19.426], [10.204, 1.867, 19.845], [4.949, 1.92, 19.836], [7.472, 1.97, 19.5], [0.796, 5.397, 23.493], [3.473, 7.277, 13.717], [8.486, 5.395, 23.545], [4.677, 5.392, 22.017], [3.59, 5.412, 18.1], [6.047, 1.896, 23.488], [4.94, 8.849, 19.872], [10.193, 5.436, 19.842], [8.977, 5.471, 18.174], [7.438, 8.933, 19.568], [8.816, 0.143, 21.736], [0.842, 0.142, 21.546], [6.091, 0.142, 21.535], [8.828, 8.942, 18.095], [9.927, 5.396, 22.021], [6.311, 2.515, 15.092], [3.706, 1.889, 18.049], [8.82, 1.907, 15.934], [9.767, 7.322, 15.264], [3.028, 3.757, 12.298], [7.585, 4.056, 15.652], [1.031, 4.264, 16.026], [6.103, 0.349, 11.829], [2.203, 5.332, 19.603], [10.203, 7.206, 17.841], [6.079, 7.643, 15.938], [3.691, 1.711, 15.818], [7.387, 8.149, 12.058], [4.896, 3.662, 17.896], [2.35, 10.191, 15.473], [2.382, 3.658, 17.697], [8.347, 8.983, 15.941], [2.379, 0.023, 17.689]]}, "structure_after_r2SCAN": {"cell_angstrom": [10.5, 10.5, 29.0], "elements": "O O O O Si O Si O O O O O Si O O Si Si Si O Si Si O O O Si O Si O O Si O O O Si O O O O O Si Si O O Si O O O O O Si Si O O O O O O Si Si O Si O O O Si Si O O Si O O Si O O Hf Hf O O O O O O O O O Hf Hf O Hf O Hf Hf Hf Hf O O Hf O Hf O O O O O O O O Hf Hf O Hf Hf Hf O O O Hf O O O O O O Hf O Hf O O O O O O Hf Hf O O O Hf O O O O Hf Hf O Zr O Ca O Zr Ca Ca O O Ca O Ca O Ca O O O", "tags": "101100001101111010111001000011101101111100010001011101000000111001010010112112121122211212111222212212111212222211222221211211111212212111122212111111111111111111", "positions_angstrom": [[4.904, 5.316, 10.115], [8.443, 6.073, 7.993], [3.366, 8.585, 15.746], [5.108, 8.874, 12.392], [9.724, 2.888, 8.474], [2.887, 0.908, 8.179], [4.263, 3.494, 7.146], [10.034, 6.24, 5.983], [1.11, 9.307, 10.025], [0.431, 0.576, 11.846], [4.219, 4.968, 6.48], [9.548, 6.472, 10.512], [3.248, 1.922, 9.424], [6.457, 6.278, 12.011], [0.921, 5.763, 12.35], [7.697, 0.242, 6.004], [0.409, 1.927, 10.897], [8.454, 5.959, 6.36], [4.405, 1.758, 13.138], [1.655, 4.528, 11.559], [2.478, 7.388, 14.985], [3.634, 6.554, 8.341], [2.22, 6.694, 6.177], [5.42, 0.041, 14.895], [1.938, 1.7, 7.092], [7.77, 4.581, 5.769], [6.352, 8.117, 6.263], [4.83, 7.526, 6.119], [7.521, 4.753, 10.103], [4.312, 2.882, 11.977], [5.734, 3.649, 11.844], [3.028, 2.708, 6.39], [8.943, 8.806, 9.204], [8.844, 5.452, 9.449], [8.655, 2.882, 7.287], [9.65, 1.93, 9.844], [3.403, 7.394, 10.896], [1.065, 8.142, 14.78], [1.856, 2.002, 10.202], [4.759, 1.514, 14.745], [7.491, 9.409, 8.647], [9.236, 10.458, 5.56], [0.541, 7.594, 8.078], [1.032, 9.549, 11.612], [6.641, 9.567, 5.531], [3.904, 3.24, 8.739], [10.012, 4.357, 9.109], [6.781, 9.743, 10.038], [6.643, 8.289, 7.846], [3.54, 6.132, 9.89], [6.196, 5.072, 11.067], [2.49, 9.439, 12.318], [7.672, 0.173, 7.638], [0.052, 8.36, 12.078], [0.144, 10.117, 7.845], [0.609, 8.67, 5.676], [5.844, 3.1, 6.975], [0.024, 8.908, 8.926], [0.727, 7.261, 6.477], [7.322, 1.73, 5.452], [10.137, 6.759, 12.031], [0.481, 3.361, 11.697], [2.225, 5.162, 10.172], [1.306, 0.767, 5.92], [0.179, 10.134, 6.215], [3.673, 8.207, 12.289], [0.671, 2.4, 7.893], [8.973, 6.708, 13.087], [3.73, 6.478, 6.744], [7.495, 7.1, 5.718], [4.274, 1.775, 10.696], [7.357, 3.101, 6.358], [7.042, 5.504, 19.282], [9.743, 0.269, 17.552], [6.898, 7.278, 22.761], [0.692, 3.714, 19.095], [2.07, 7.323, 17.704], [8.046, 2.028, 23.189], [2.421, 5.89, 15.648], [8.372, 3.779, 21.376], [7.222, 0.365, 17.373], [9.738, 9.019, 19.484], [2.796, 5.524, 23.186], [0.398, 3.775, 21.183], [0.359, 9.027, 23.142], [0.627, 0.252, 19.039], [8.55, 2.02, 17.744], [8.047, 9.026, 23.189], [5.845, 3.814, 19.035], [5.647, 3.78, 21.176], [3.233, 8.998, 17.92], [7.451, 0.436, 15.022], [0.634, 7.313, 19.091], [6.898, 3.778, 22.762], [2.802, 9.032, 23.185], [5.606, 9.029, 23.13], [4.238, 9.03, 21.656], [9.829, 3.77, 17.617], [9.49, 9.028, 21.667], [2.801, 2.029, 23.185], [4.595, 7.223, 17.53], [3.118, 3.778, 21.368], [7.248, 3.891, 17.348], [7.28, 7.273, 17.47], [4.487, 0.245, 17.648], [3.122, 7.279, 21.376], [6.086, 5.638, 15.203], [4.237, 2.03, 21.656], [6.901, 0.277, 22.762], [0.357, 2.03, 23.144], [9.489, 2.029, 21.668], [1.651, 3.777, 22.766], [5.903, 0.344, 19.045], [1.817, 1.973, 19.189], [8.37, 7.281, 21.371], [5.601, 5.529, 23.133], [1.651, 7.278, 22.767], [5.648, 7.277, 21.174], [0.4, 7.281, 21.182], [4.485, 5.536, 19.478], [3.121, 0.281, 21.369], [1.779, 9.09, 19.386], [7.642, 10.498, 13.151], [1.656, 0.278, 22.768], [8.944, 5.274, 15.728], [5.901, 7.251, 19.069], [9.777, 2.005, 19.498], [4.517, 2.057, 19.482], [7.043, 2.109, 19.172], [0.354, 5.532, 23.134], [3.318, 7.247, 13.557], [8.044, 5.531, 23.186], [4.235, 5.528, 21.658], [3.171, 5.524, 17.746], [5.605, 2.031, 23.129], [4.515, 8.962, 19.523], [9.765, 5.577, 19.498], [8.537, 5.604, 17.857], [7.004, 9.083, 19.222], [8.374, 0.278, 21.376], [0.4, 0.277, 21.187], [5.649, 0.277, 21.176], [8.425, 9.082, 17.789], [9.485, 5.531, 21.662], [6.046, 2.46, 14.996], [3.279, 2.007, 17.733], [8.586, 2.071, 15.632], [9.481, 7.437, 15.116], [3.008, 3.824, 12.206], [7.199, 4.179, 15.33], [0.557, 4.304, 15.712], [5.934, 0.348, 11.739], [1.778, 5.452, 19.24], [9.797, 7.333, 17.501], [5.673, 7.788, 15.553], [3.37, 1.717, 15.54], [7.369, 8.229, 11.958], [4.473, 3.784, 17.541], [1.979, 10.279, 15.139], [1.958, 3.744, 17.35], [8.081, 9.111, 15.658], [1.962, 0.148, 17.351]]}, "run_times": ["melt and quench of 2 cells with the learned potential PET-MAD, 64 runs (162 atoms): 1,955 to 5,903 s each on 4 vCPUs (AMD EPYC, Intel Xeon).", "r²SCAN relaxation, 127 runs (162 atoms): 81 to 926 s each on 16 vCPUs (AMD EPYC, Intel Xeon).", "HSE06 single point, 4 runs (162 atoms): 489 to 983 s each on 16 vCPUs (AMD EPYC, Intel Xeon)."]}